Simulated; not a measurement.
{"formula": "NiRh4Cu", "space_group": "P4/mmm", "property": "orbital make-up of the electronic states", "method": {"name": "r²SCAN, with Löwdin's projections of the states", "program": "our DFT code", "known_error": "In our tests on 61 crystals, our DFT code and VASP agreed within 0.05 eV on a centre and 1 point on a share nine times in ten, but another choice of orbitals often changes a share by 10 to 60% of itself, and typically moves a centre by 0.1 eV, or by 0.3 for an early metal's d and 0.7 for a metal's p."}, "notes": ["Our DFT code projects the states on free atoms' orbitals, made orthogonal by Löwdin's method, and our own script averages over energy, so counts and shares are approximate.", "A shell's centre is the mean energy of the middle 80% of its filled states, over all its element's atoms, and its marks are the means around their 10% and 90% points. Its count includes its share of the bonds, so a formally empty shell has one too.", "Energies are from the Fermi level, and states are counted down to −12 eV. A shell may have gaps between its marks, so its centre is a mean and needn't be a level. Weight in a distant band can pull a mark far out, and the centre too.", "Densities of states are of both spins, and are converged to about 5%, except beside narrow peaks and in dips. Those at the Fermi level are averaged over about 0.1 eV, so beside a steep edge they take in its tail.", "The rest of the states lies in shells that aren't named, such as most elements' outer s, or in no orbital, as between the atoms. Most metals' empty p shells aren't projected on, so their neighbours' counts and shares take in part of that weight.", "The remaining notes are on the crystal's structure and ground state.", "r²SCAN can give a metal moments that are too large, or that the real one lacks, and can choose the wrong order."], "caution": "The crystal's structure or ground state is in some doubt; see the notes after the results.", "values": {"filled_shells": {"Ni 3d": {"electrons_per_atom": 8.7, "centre_eV": -2.23, "lower_mark_eV": -4.2, "upper_mark_eV": -0.7}, "Rh 4d": {"electrons_per_atom": 8.2, "centre_eV": -2.98, "lower_mark_eV": -5.3, "upper_mark_eV": -0.6}, "Cu 3d": {"electrons_per_atom": 9.7, "centre_eV": -2.74, "lower_mark_eV": -4.3, "upper_mark_eV": -1.3}}, "states_at_the_fermi_level_per_eV_per_atom": 1.3, "mean_states_per_eV_per_atom_in_ranges_from_the_fermi_level": {"−1.5 to 0 eV": 1.45, "−0.3 to 0 eV": 1.34, "0 to 0.3 eV": 1.33, "0 to 1.5 eV": 0.81}, "shares_at_the_fermi_level_percent": {"Rh 4d": 77, "Ni 3d": 12, "Cu 3d": 5, "the rest": 5}, "states_at_the_fermi_level_per_eV_per_atom_of_its_element": {"Ni 3d": 0.97, "Rh 4d": 1.51, "Cu 3d": 0.38}}, "structure": {"cell": {"a": 2.671, "c": 10.937}, "sites": [["Ni", "1a", 0, 0, 0], ["Rh", "2g", 0, 0, 0.3335], ["Rh", "2h", 0.5, 0.5, 0.1631], ["Cu", "1d", 0.5, 0.5, 0.5]], "relaxed_in": "r²SCAN", "starting_structure": "a calculated one from the Alexandria database"}, "ground_state": {"method": "r²SCAN", "program": "our DFT code", "energy_above_hull_meV_per_atom": 64, "magnetic_order": "ferromagnetic", "kind_of_order_is_decided_in_this_method": false}, "notes_on_the_results": {"notes": ["Within 1.5 eV of the Fermi level the density of states, per eV and atom and averaged over about 0.1 eV, is highest (1.65) at −1.30 eV. Within 1.5 eV of the Fermi level it is lowest (0.28) at the upper end of that range.", "The remaining notes are on the crystal's structure and ground state.", "The magnetic order is undecided, since the lowest states are too close to rank with confidence."]}, "run_times": {"this_property": ["Our DFT code, r²SCAN single point with density of states, 2 runs (6 atoms, 3,456-point k-mesh for the density of states, spin-polarised): 30 s (676 k-points) and 40 s (2,000 k-points) on 16 vCPUs (AMD EPYC)."]}}